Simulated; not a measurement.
{"formula": "Sc6Ni2Sb", "space_group": "Immm", "property": "Bader charges", "method": {"name": "r²SCAN, with Bader's analysis of the density", "program": "our DFT code", "known_error": "In our tests on over 100 crystals, our DFT code's and VASP's mean charges of an element differed by 0.01 e in the median, and by about 0.3 e at most, in perchlorates, where our DFT code's match a calculation with all the electrons."}, "notes": ["Sites are numbered by element in the order of the structure's list, and are given only where an element's atoms differ by 0.05 e or more.", "A Bader charge is not an oxidation state: in a salt it's usually smaller, and in an alloy it also counts how the atoms share the space.", "Our own script averages the atoms' charges, and gives any maximum of the density on a bond between two like atoms of a non-metal or metalloid to those atoms.", "Electrons between the atoms, as in an electride, count as an atom's unless the density has a maximum there.", "The values leave out spin–orbit coupling."], "caution": "The crystal's structure or ground state is in some doubt; see the notes after the results.", "values": {"mean_charges_e": {"Sc": 1.13, "Ni": -2.31, "Sb": -2.17}, "charges_of_unlike_sites_e": {"Sc1": 0.83, "Sc2": 1.26, "Sc3": 1.31, "Ni1": -2.15, "Ni2": -2.48, "Sb1": -2.26, "Sb2": -2.07}, "mean_basin_volumes_Å3": {"Sc": 15.4, "Ni": 26.3, "Sb": 40.2}}, "structure": {"cell": {"a": 8.753, "b": 8.961, "c": 9.444}, "sites": [["Sc", "8l", 0, 0.2867, 0.2293], ["Sc", "8m", 0.1946, 0, 0.1748], ["Sc", "8n", 0.2966, 0.3173, 0], ["Ni", "4g", 0, 0.1464, 0], ["Ni", "4i", 0, 0, 0.37], ["Sb", "2b", 0, 0.5, 0.5], ["Sb", "2d", 0.5, 0, 0.5]], "relaxed_in": "r²SCAN", "starting_structure": "a calculated one from the Alexandria database"}, "ground_state": {"method": "r²SCAN", "program": "our DFT code", "energy_above_hull_meV_per_atom": 50, "magnetic_order": "ferromagnetic"}, "notes_on_the_results": {"notes": ["The remaining notes are on the crystal's structure and ground state.", "DFT often gives a metal weak moments that the real one lacks, so this one's may not be real."]}, "run_times": {"this_property": ["Our DFT code, r²SCAN single point with Bader charges (18 atoms, 256 k-points, spin-polarised): 1.8 min on 16 vCPUs (Intel Xeon)."]}}